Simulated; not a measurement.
{"formula": "Na2BeGeO4", "space_group": "P2_1/c", "property": "orbital make-up of the electronic states", "method": {"name": "r²SCAN, with Löwdin's projections of the states", "program": "our DFT code", "known_error": "In our tests on 61 crystals, our DFT code and VASP agreed within 0.05 eV on a centre and 1 point on a share nine times in ten, but another choice of orbitals often changes a share by 10 to 60% of itself, and typically moves a centre by 0.1 eV, or by 0.3 for an early metal's d and 0.7 for a metal's p."}, "notes": ["Our DFT code projects the states on free atoms' orbitals, made orthogonal by Löwdin's method, and our own script averages over energy, so counts and shares are approximate.", "A shell's centre is the mean energy of the middle 80% of its filled states, over all its element's atoms, and its marks are the means around their 10% and 90% points. Its count includes its share of the bonds, so a formally empty shell has one too.", "What a shell has below the lowest energy that is counted, as in the 2s bands of N, O and F, is left out, so its count can be short.", "Energies are from the valence-band top, and states are counted down to −12 eV, or −17 for Ge 4s. A shell may have gaps between its marks, so its centre is a mean and needn't be a level. Weight in a distant band can pull a mark far out, and the centre too.", "The shares of the highest filled and the lowest empty state are means over any states that are degenerate with them. Those within 0.3 eV can differ, since a flatter band nearby can outweigh that state.", "The remaining notes are on the crystal's structure and ground state.", "The gap in r²SCAN is typically 20 to 30% too narrow, by our tests."], "caution": "Some of these results are doubtful; see the notes after them.", "structure": {"cell": {"a": 7.221, "b": 4.996, "c": 10.088, "beta": 90.29}, "sites": [["Na", "4e", 0.0009, 0.2096, 0.3906], ["Na", "4e", 0.2606, 0.6844, 0.3627], ["Be", "4e", 0.4995, 0.6566, 0.0871], ["Ge", "4e", 0.279, 0.1557, 0.1601], ["O", "4e", 0.0517, 0.2379, 0.1222], ["O", "4e", 0.3123, 0.6882, 0.6269], ["O", "4e", 0.3142, 0.218, 0.3306], ["O", "4e", 0.4545, 0.171, 0.5747]], "relaxed_in": "r²SCAN", "starting_structure": "a calculated one from the Materials Project"}, "values": {"filled_shells": {"Ge 4s": {"electrons_per_atom": 0.6, "centre_eV": -6.54, "lower_mark_eV": -8.0, "upper_mark_eV": -4.7}, "Ge 4p": {"electrons_per_atom": 1.0, "centre_eV": -3.42, "lower_mark_eV": -4.7, "upper_mark_eV": -1.6}, "O 2p": {"electrons_per_atom": 5.1, "centre_eV": -1.76, "lower_mark_eV": -4.8, "upper_mark_eV": -0.3}}, "shares_within_0.3_eV_of_the_valence_band_top_percent": {"O 2p": 97, "the rest": 2}, "shares_within_0.3_eV_of_the_conduction_band_bottom_percent": {"O 2p": 10, "Ge 4s": 9, "the rest": 81}, "shares_of_the_highest_filled_state_percent": {"O 2p": 98, "the rest": 2}, "shares_of_the_lowest_empty_state_percent": {"Ge 4s": 9, "O 2p": 7, "the rest": 84}}, "ground_state": {"method": "r²SCAN", "program": "our DFT code", "energy_above_hull_meV_per_atom": 0, "magnetic_order": "none"}, "notes_on_the_results": {"notes": ["The rest of the states lies in shells that aren't named, such as most elements' outer s, or in no orbital, as between the atoms. At the conduction-band bottom it is so large that the named shells are a poor description. Most metals' empty p shells aren't projected on, so their neighbours' counts and shares take in part of that weight."]}, "run_times": {"this_property": ["Our DFT code, r²SCAN single point with density of states (32 atoms, 60 k-points, 528-point k-mesh for the density of states): 55 s on 16 vCPUs (AMD EPYC)."]}}